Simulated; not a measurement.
{"formula": "Ti4N5", "space_group": "I4/m", "property": "orbital make-up of the electronic states", "method": {"name": "r²SCAN, with Löwdin's projections of the states", "program": "our DFT code", "known_error": "In our tests on 61 crystals, our DFT code and VASP agreed within 0.05 eV on a centre and 1 point on a share nine times in ten, but another choice of orbitals often changes a share by 10 to 60% of itself, and typically moves a centre by 0.1 eV, or by 0.3 for an early metal's d and 0.7 for a metal's p."}, "notes": ["Our DFT code projects the states on free atoms' orbitals, made orthogonal by Löwdin's method, and our own script averages over energy, so counts and shares are approximate.", "A shell's centre is the mean energy of the middle 80% of its filled states, over all its element's atoms, and its marks are the means around their 10% and 90% points. Its count includes its share of the bonds, so a formally empty shell has one too.", "What a shell has below the lowest energy that is counted, as in the 2s bands of N, O and F, is left out, so its count can be short.", "Energies are from the Fermi level, and states are counted down to −12 eV. A shell may have gaps between its marks, so its centre is a mean and needn't be a level. Weight in a distant band can pull a mark far out, and the centre too.", "Densities of states are of both spins, and are converged to about 5%, except beside narrow peaks and in dips. Those at the Fermi level are averaged over about 0.1 eV, so beside a steep edge they take in its tail.", "The rest of the states lies in shells that aren't named, such as most elements' outer s, or in no orbital, as between the atoms. Most metals' empty p shells aren't projected on, so their neighbours' counts and shares take in part of that weight."], "values": {"filled_shells": {"Ti 3d": {"electrons_per_atom": 2.2, "centre_eV": -4.21, "lower_mark_eV": -6.0, "upper_mark_eV": -1.4}, "N 2p": {"electrons_per_atom": 4.1, "centre_eV": -4.22, "lower_mark_eV": -6.0, "upper_mark_eV": -2.0}}, "states_at_the_fermi_level_per_eV_per_atom": 0.22, "mean_states_per_eV_per_atom_in_ranges_from_the_fermi_level": {"−1.5 to 0 eV": 0.1, "−0.3 to 0 eV": 0.2, "0 to 0.3 eV": 0.27, "0 to 1.5 eV": 0.4}, "shares_at_the_fermi_level_percent": {"Ti 3d": 80, "N 2p": 19, "the rest": 2}, "states_at_the_fermi_level_per_eV_per_atom_of_its_element": {"Ti 3d": 0.4, "N 2p": 0.075}}, "structure": {"cell": {"a": 6.655, "c": 4.133}, "sites": [["Ti", "8h", 0.1035, 0.2893, 0], ["N", "2a", 0, 0, 0], ["N", "8h", 0.1857, 0.6088, 0]], "relaxed_in": "r²SCAN", "starting_structure": "a calculated one from the Alexandria database"}, "ground_state": {"method": "r²SCAN", "program": "our DFT code", "energy_above_hull_meV_per_atom": 43, "magnetic_order": "none"}, "notes_on_the_results": {"notes": ["Within 1.5 eV of the Fermi level the density of states, per eV and atom and averaged over about 0.1 eV, is highest (0.70) at the upper end of that range. Unaveraged, it is under 0.002, as in a gap or a very light band, from about −1.04 to −0.84 eV."]}, "run_times": {"this_property": ["Our DFT code, r²SCAN single point with density of states (9 atoms, 10×10×10 k-mesh, 19×19×19 k-mesh for the density of states): 18 s on 16 vCPUs (AMD EPYC)."]}}